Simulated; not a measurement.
{"formula": "Ca5InGa2", "space_group": "I4/mcm", "property": "plasma frequency and Fermi velocity", "method": {"name": "r²SCAN", "program": "The DFT code and BoltzTraP2 26.3.1", "known_error": "In our tests on 28 metals, its plasma frequencies missed the measured ones by 13% in the median and were mostly too high, most of all in the magnets Fe and FeSn, at 1.7 and 2.6 times the measured."}, "notes": ["BoltzTraP2 interpolated the bands from 301 irreducible k-points. The sums over the Fermi surface are at 300 K, without spin–orbit coupling. The plasma frequency is Drude's, unscreened. All electrons are taken to have one mean free path λ, which isn't calculated. Correlations that make electrons heavier are left out."], "values": {"plasma_frequency_eV": 2.27, "rms_fermi_velocity_1e5_m_per_s": 3.3, "resistivity_times_mean_free_path_1e-16_ohm_m2": 33.6, "lowest_plasma_frequency_eV": 2.12, "highest_plasma_frequency_eV": 2.55, "resistivity_times_mean_free_path_along_best_axis_1e-16_ohm_m2": 28.9, "resistivity_times_mean_free_path_along_worst_axis_1e-16_ohm_m2": 36.5}, "structure": {"cell": {"a": 8.052, "c": 14.996}, "sites": [["Ca", "4c", 0, 0, 0], ["Ca", "16l", 0.1792, 0.6792, 0.1399], ["In", "4a", 0, 0, 0.25], ["Ga", "8h", 0.3919, 0.8919, 0]], "relaxed_in": "r²SCAN", "starting_structure": "a calculated one from the Alexandria database"}, "ground_state": {"method": "r²SCAN", "program": "dft", "energy_above_hull_meV_per_atom": 0, "magnetic_order": "none"}, "notes_on_the_results": {"notes": ["The plasma frequency is 2.12 eV in the ab plane and 2.55 along c, with a root mean square of 2.27. On their own k-mesh, these sums have 0.55 states per eV and atom at the Fermi level.", "The resistivity times λ is 36.5 × 10⁻¹⁶ Ω m² in the ab plane and 28.9 along c, with a harmonic mean of 33.6."]}, "run_times": {"this_property": ["r²SCAN single point with band energies, 7 runs (16 atoms, 5×5×5 k-mesh): from 10 s (bands at 22 k-points) to 39 s (bands at 320 k-points) on 16 vCPUs (AMD EPYC), summing to 3.2 min.", "BoltzTraP2, band interpolation and Boltzmann transport, 4 runs (16 atoms): from 3 s (9 bands, 22 irreducible k-points) to 4 s (9 bands, 114 irreducible k-points) on 4 vCPUs (AMD EPYC), summing to 13 s.", "Together these used 52 vCPU-minutes."]}}